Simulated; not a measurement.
{"formula": "NiF2", "space_group": "P4_2/mnm", "property": "sound speeds, the Debye temperature, and rough estimates of the thermal conductivity", "method": {"name": "Christoffel's equation for sound, starting from the crystal as relaxed in r²SCAN", "program": "VASP 6.6.1", "run_in": "r²SCAN", "by_quantity": ["Debye temperature, longitudinal speed of sound, transverse speed of sound: r²SCAN, from the elastic constants"], "in_general": "The elastic constants, from strained cells in the ground state's own method, give the speeds and the Debye temperature. Cahill's model gives the conductivity of a glass, and Slack's formula a rough one for the crystal, with no scattering calculated and the anharmonicity guessed from Poisson's ratio. In our test on 51 measured crystals, with r²SCAN's elastic constants, Slack's was typically off by a factor of 2.6, either way. The ground state's own program gives the stresses. Our own scripts fit the elastic constants to them, and apply the published formulas."}, "structure": {"cell": {"a": 4.653, "c": 3.064}, "sites": [["Ni", "2a", 0, 0, 0], ["F", "4f", 0.3029, 0.3029, 0]], "relaxed_in": "r²SCAN", "starting_structure": "a measured one from the Crystallography Open Database"}, "values": {"longitudinal_sound_speed_of_a_polycrystal_in_km/s": 6.26, "shear_sound_speed_of_a_polycrystal_in_km/s": 3.07, "Debye_mean_of_the_sound_speeds_in_km/s": 3.35, "highest_sound_speed_in_any_direction_in_km/s": 7.07, "lowest_sound_speed_in_any_direction_in_km/s": 1.85, "acoustic_impedance_of_a_polycrystal_in_MRayl": 30.3, "Debye_temperature_from_the_elastic_constants_in_K": 448, "least_lattice_thermal_conductivity_at_300_K_by_Cahill's_model_in_W/(m_K)": 1.16, "lattice_thermal_conductivity_at_300_K_by_Slack's_formula_in_W/(m_K)": 4.6}, "notes_on_the_results": {"notes": ["Sound, from the elastic constants by VASP's r²SCAN: in a polycrystal 6.26 km/s lengthwise and 3.07 in shear, from a bulk modulus of 129 GPa, a shear modulus of 45.6 GPa and a density of 4.84 g/cm³. Its acoustic impedance is 30.3 MRayl.", "The three waves' speeds in km/s are 5.62, 4.67 and 3.03 along a; 6.90, 3.03 and 3.03 along c. Over all directions they range from 1.85 to 7.07.", "Debye temperature: 448 K, from a mean speed of 3.35 km/s, which is over the single crystal's directions and weights the slowest waves most.", "Cahill's model gives 1.16 W/(m K) at 300 K for the conductivity that its lattice would have as a glass, which is roughly the least that it could have.", "Slack's formula gives 4.6 W/(m K) at 300 K, for 6 atoms in the primitive cell and a Grüneisen parameter of 2.07, which is only guessed from Poisson's ratio, 0.34. No scattering of phonons was calculated."]}, "run_times": {"this_calculation": ["The learned potential PET-OMat, finite-difference Hessian to precondition DFT's relaxation, 5 runs (6 atoms): 7 to 8 s each on 4 vCPUs (Intel Xeon), summing to 38 s.", "VASP, r²SCAN relaxation in a fixed cell for the elastic constants, 5 runs (6 atoms, 300 k-points, spin-polarised): from 80 s (2 steps) to 5.3 min (3 steps) on 16 vCPUs, summing to 16 min.", "Together these used 4.2 vCPU-hours."]}}